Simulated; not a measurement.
{"film": "organosilicate glass (SiCOH) with CH₂ as a quarter of its bridges", "gas": "H₂", "method": "Plane-wave PAW DFT in VASP 6.6.1, at Γ, in fixed periodic cells with one neutral molecule or atom of the gas. The learned potential PET-MAD-S 1.6, with D3, proposed the sites and paths, and chose the optimiser's steps. Any structure here was then relaxed on r²SCAN+rVV10's own forces, with a cutoff of 400 eV and VASP's standard PAW datasets for most non-metals. Those settings also gave the vibrations, and leave multiple bonds such as N₂'s about 1% too long. Energies are single points at those structures, with more accurate datasets and a cutoff of 600 eV, in r²SCAN+rVV10, rev-vdW-DF2, PBE0-D3(BJ) and r²SCAN. The last lacks long-range dispersion, and any of them may prefer another site or path than the first's. Spin is assumed to be absent. Energies have no zero-point or thermal term, unless they say so.", "cells": "The film is modelled by 5 periodic cells, with no surface, which were chosen from 12 for a low energy and a wide gap. Each was built from chosen groups, with no dangling bond, by Wooten, Winer and Weaire's bond switching on our own rough springs, at a chosen 1.75 g/cm³, so its chemistry is assumed, and a deposited film has more defects. The learned potential PET-MAD-S 1.6 then relaxed each, with or without a brief anneal, and kept whichever of 50 or more local disturbances lowered it, and r²SCAN+rVV10 relaxed it to zero stress. This case tried 5 of them, with their atoms relaxed again in VASP.", "check_against_measurements": "This case has no verdict of its own. r²SCAN+rVV10's medians, with zero-point energy, were compared with measurements by marks that were set beforehand. Plain, melt-quenched amorphous SiO₂ passes, against silica glass. For He, Ne, H₂, O₂, Ar and N₂ the barriers to diffusion are off by 0.11 eV (14%) on average, and the permeabilities, at 200 to 1,000 °C, by a factor of 5. With Kr too, the permeabilities' activation energies are off by 0.16 eV (19%). Ar's barriers are too high, and O₂'s and N₂'s too low. SiO₂ of ordinary density that was built by bond switching is too open: its permeabilities are about 30 times too high, and their activation energies just miss their mark of 25%. A looser set of four barriers to diffusion, whose real films may differ from these cells, is off by 44%, and misses its mark of 35%. He's in amorphous ZrSiO₄ is within 1%, and water's is too low by under 10% in SiO₂ and by about a quarter in porous SiCOH, but H₂'s in hydrogenated carbon is six times too high. Against membranes that probably have pores or defects, with no mark, the activation energies of He and H₂ in SiC:H are six to eight times too high, and in the most methylated SiCOH, He's is about 20% too high and CO₂'s a third of the measured one. So a deposited film may pass a gas far more easily than these cells do.", "known_errors": "These are of the barrier to permeation in r²SCAN+rVV10, with percentages of the values' mean size. A case's cells scatter by 0.42 eV (37%) on average, as a standard deviation, so a median of five is itself rough. In cells of 22 films, nearly all of light elements, eight k-points or single points in a second code (our DFT code) each moved it by under 0.01 eV (under 1%) on average. Relaxing at the final settings moved it by 0.02 eV (1%), mostly through one cell that fell by a fifth. In the learned potential, eight copies of the cell with one molecule lowered it by 0.04 eV (3%) on average, and by up to 0.12 eV, in the 20 that converged. A harder search from another seed gave the same value, to 0.03 eV, in 24 of 28 cells, a lower one in two, a higher one in one, and no path in one. ", "film_alone": {"atoms_in_a_cell": {"Si": 32, "C": 16, "O": 48, "H": 32}, "density_g_per_cm3": 1.84, "median_gap_at_Γ_eV": {"r²SCAN+rVV10": 5.43, "rev-vdW-DF2": 4.61, "PBE0-D3(BJ)": 7.08, "r²SCAN": 5.59}}, "definitions": "A cell's path is the lowest that was found on which the gas can go on without end, in any one direction, through the periodic film. A window is a narrow place between two voids, and a top is a maximum of the energy along a path. The barrier to permeation is the highest top's energy minus the free gas's, and is negative where the whole path lies below that. The barrier to diffusion is that top's energy minus the cell's lowest site's, for a gas that has come to equilibrium among the sites. The gas has to stay whole, with no new covalent bond, though it may bind to a metal's ion, and H₂O, NH₃, HF and H₂ to any cation. Nothing here includes pinholes, cracks, grain boundaries, pores wider than a cell or transport after a reaction, any of which can carry far more in a real film. The potential searched the windows, dropping any hop in which the gas reacts, and it alone shows that a path joins up. DFT converged those of its tops that could be the highest, and their rivals, and then relaxed to both sides of the highest. A ring is a loop of the film's bonds at that top. The gas is followed in straight lines from the top to the minima on both sides, and may cross the smallest ring well before or after the top, which counts only if that ring is still whole. A larger ring is also named if one was found around the gas at the top. A top's lowest vibration is taken for the one along the path, and is left out. The gas's vibrations are harmonic, with the film held. One whose force constant is negative or under 0.05 eV/Å² is listed as soft, and is raised to that wherever it's used. The film's strain energy is that of its atoms as they stand, with the gas taken away, minus the relaxed film's. Two of the film's atoms count as bonded up to 0.33 Å beyond their covalent radii's sum, but not a metal to a metal, Si or Ge, nor two cations that only share an edge. A bond is listed as broken or made only if their distance also changes by more than 0.5 Å.", "cells_with_a_value": 5, "median_barrier_to_permeation_eV": {"r²SCAN+rVV10": 0.23, "rev-vdW-DF2": 0.3, "PBE0-D3(BJ)": 0.21, "r²SCAN": 0.33}, "methods_with_dispersion_agree_on_that": {"on_the_sign": true, "spread_eV": 0.09, "as_a_percent_of_r²SCAN+rVV10's": 39}, "median_barrier_to_diffusion_eV": {"r²SCAN+rVV10": 0.35, "rev-vdW-DF2": 0.44, "PBE0-D3(BJ)": 0.36, "r²SCAN": 0.37}, "r²SCAN+rVV10's_medians_with_the_gas's_zero-point_energy_eV": {"permeation": 0.32, "diffusion": 0.39}, "rough_permeability": {"about": "By transition-state theory at each cell's highest top alone: (kT/h) × (q_top/q_gas) × exp(−E/kT) × L²/(3V) ÷ RT. E is the barrier to permeation with no zero-point energy, L the path's repeat and V the cell's volume. q_top is the partition function of the gas's vibrations there, less the lowest, and q_gas the free ideal gas's in a unit volume, both from the bottoms of their wells. Every method takes r²SCAN+rVV10's vibrations. For a dilute gas, the flux through a film is this times the difference in pressure, divided by the thickness. It leaves out other paths and tops, tunnelling, the film's own motion and any change in the film on heating. It's therefore uncertain by a power of ten at best, and by many where the barrier is high, the film is cold or the cells differ.", "median_log10_of_mol_per_m_s_Pa": {"25 °C": {"r²SCAN+rVV10": -17.6, "rev-vdW-DF2": -18.7, "PBE0-D3(BJ)": -17.1, "r²SCAN": -19.1}, "200 °C": {"r²SCAN+rVV10": -15.6, "rev-vdW-DF2": -16.4, "PBE0-D3(BJ)": -15.3, "r²SCAN": -16.6}, "400 °C": {"r²SCAN+rVV10": -14.6, "rev-vdW-DF2": -15.1, "PBE0-D3(BJ)": -14.4, "r²SCAN": -15.3}}, "r²SCAN+rVV10's_in_each_cell": {"25 °C": [-20.1, -17.6, -14.7, -16.2, -22.2], "200 °C": [-17.5, -15.6, -13.8, -15.0, -18.8], "400 °C": [-16.2, -14.6, -13.3, -14.4, -17.1]}}, "by_cell": {"cell 1": {"search": "The potential tried 73 windows and relaxed 30 hops among 38 sites, in 20,984 force calls. The path repeats after 12.2 Å. DFT was run at 1 of its 4 tops, and at 1 of rival paths.", "highest_top": {"energy_above_the_free_gas_eV": {"r²SCAN+rVV10": 0.32, "rev-vdW-DF2": 0.38, "PBE0-D3(BJ)": 0.29, "r²SCAN": 0.4}, "r²SCAN+rVV10": {"it_is": "a converged saddle", "zero-point_energy_above_the_free_gas's_eV": 0.12, "gas's_wavenumbers_per_cm": [260, 460, 500, 730, 4460], "gas's_bonds_Å": [0.738], "nearest_contacts_Å": "H···H 2.06, H···O 2.26, H···O 2.27, H···O 2.41, H···O 2.42, H···H 2.46", "gas's_Bader_charge": 0.0, "from_its_centre_to_the_untouched_film's_nearest_atom_Å": 2.17, "film's_largest_move_Å": "O 0.30", "film's_strain_energy_eV": 0.08, "film's_bonds_changed": "none", "gas's_atoms_from_its_centre_Å": "H 0.25 -0.22 0.15; H -0.25 0.22 -0.15", "film's_atoms_within_4_Å_of_that_centre": "H -0.20 -1.26 1.87; O 1.65 -0.19 -1.81; O -0.73 0.94 -2.24; H -0.02 0.35 2.52; O -2.16 1.25 0.54; C -0.72 -0.49 2.46; O 2.42 -1.23 0.56; Si -2.29 0.00 1.63; Si 0.85 0.93 -2.72; Si 2.86 -0.82 -0.96; H -2.32 -2.28 0.81; O -2.70 -0.85 -1.87; H 1.01 3.00 -1.54; Si -2.16 0.37 -2.77; C -3.09 -1.49 0.86; C 1.60 2.58 -2.37; Si -2.83 2.72 0.46"}}, "barrier_to_diffusion_eV": {"r²SCAN+rVV10": 0.45, "rev-vdW-DF2": 0.53, "PBE0-D3(BJ)": 0.45, "r²SCAN": 0.46}, "the_step_across_that_top_in_r²SCAN+rVV10": {"gas's_move_Å": 5.7, "film's_largest_move_Å": 0.0, "smallest_ring_found_that_the_gas_passes_through": "Si₈C₂O₆", "top_above_the_minima_on_its_two_sides,_at_the_relaxations'_settings_eV": [0.45, 0.4]}}, "cell 2": {"search": "The potential tried 73 windows and relaxed 36 hops among 38 sites, in 17,513 force calls. The path repeats after 16.3 Å. DFT was run at 1 of its 5 tops, and at 2 of rival paths.", "highest_top": {"energy_above_the_free_gas_eV": {"r²SCAN+rVV10": 0.23, "rev-vdW-DF2": 0.3, "PBE0-D3(BJ)": 0.21, "r²SCAN": 0.33}, "r²SCAN+rVV10": {"it_is": "the highest of a few structures that were relaxed across the path, as no saddle converged near the proposed one", "zero-point_energy_above_the_free_gas's_eV": 0.09, "gas's_wavenumbers_per_cm": [190, 300, 330, 560, 4430], "gas's_bonds_Å": [0.741], "nearest_contacts_Å": "H···H 2.17, H···H 2.31, H···O 2.45, H···O 2.54, H···O 2.62, H···C 2.68", "gas's_Bader_charge": 0.01, "from_its_centre_to_the_untouched_film's_nearest_atom_Å": 1.54, "film's_largest_move_Å": "H 0.97", "film's_strain_energy_eV": 0.15, "film's_bonds_changed": "none", "gas's_atoms_from_its_centre_Å": "H 0.15 -0.22 -0.26; H -0.15 0.22 0.26", "film's_atoms_within_4_Å_of_that_centre": "H 1.26 2.01 -0.10; H 2.04 -1.27 -0.12; O -2.52 -0.32 -0.46; O -1.05 0.98 -2.27; O 0.90 0.78 2.41; C 2.63 -0.71 0.61; Si 1.68 -0.64 2.19; O -1.44 -2.66 0.17; O 0.60 -1.85 2.33; Si -2.32 -0.01 -2.05; C 2.27 2.26 -0.45; Si -2.84 -1.78 0.19; Si 3.41 0.79 -0.20; H -1.03 -1.92 -2.78; H -2.72 -0.91 2.45; H 3.50 -1.35 0.84; Si -0.22 1.52 -3.56; O 1.23 1.99 -3.09; C -2.06 -1.59 -2.95"}}, "barrier_to_diffusion_eV": {"r²SCAN+rVV10": 0.35, "rev-vdW-DF2": 0.44, "PBE0-D3(BJ)": 0.36, "r²SCAN": 0.37}, "the_step_across_that_top_in_r²SCAN+rVV10": {"gas's_move_Å": 8.3, "film's_largest_move_Å": 0.0, "smallest_ring_found_that_the_gas_passes_through": "Si₈C₂O₆", "top_above_the_minima_on_its_two_sides,_at_the_relaxations'_settings_eV": [0.33, 0.36]}}, "cell 3": {"search": "The potential tried 73 windows and relaxed 31 hops among 37 sites, in 17,060 force calls. The path repeats after 12.0 Å. DFT was run at 2 of its 4 tops, and at 2 of rival paths.", "highest_top": {"energy_above_the_free_gas_eV": {"r²SCAN+rVV10": 0.08, "rev-vdW-DF2": 0.09, "PBE0-D3(BJ)": 0.04, "r²SCAN": 0.16}, "r²SCAN+rVV10": {"it_is": "a converged saddle", "zero-point_energy_above_the_free_gas's_eV": 0.07, "gas's_wavenumbers_per_cm": [140, 220, 250, 510, 4400], "gas's_bonds_Å": [0.743], "nearest_contacts_Å": "H···H 1.93, H···H 2.35, H···O 2.37, H···O 2.72, H···C 2.93, H···H 3.03", "gas's_Bader_charge": 0.0, "from_its_centre_to_the_untouched_film's_nearest_atom_Å": 1.87, "film's_largest_move_Å": "H 0.28", "film's_strain_energy_eV": 0.03, "film's_bonds_changed": "none", "gas's_atoms_from_its_centre_Å": "H -0.20 0.29 0.11; H 0.20 -0.29 -0.11", "film's_atoms_within_4_Å_of_that_centre": "H 1.97 0.04 0.59; H -0.43 -2.36 0.82; O -2.04 1.48 -0.81; O -2.18 -1.19 -1.07; C 3.03 0.23 0.43; H -2.81 -0.88 1.11; Si -2.69 0.25 -1.64; C -0.83 -3.25 0.33; Si -1.67 -2.73 -1.24; O -0.15 3.28 -1.13; Si -1.71 3.07 -0.84; O 2.36 2.61 -1.04; Si 3.30 1.28 -1.08; H 2.41 -2.56 -1.19; H 3.41 0.75 1.32; O 2.93 0.33 -2.38; H 0.04 -3.86 0.06; O -0.71 -2.82 -2.56; O -2.28 0.38 -3.19; H -2.78 2.08 1.89"}}, "barrier_to_diffusion_eV": {"r²SCAN+rVV10": 0.18, "rev-vdW-DF2": 0.2, "PBE0-D3(BJ)": 0.16, "r²SCAN": 0.19}, "the_step_across_that_top_in_r²SCAN+rVV10": {"gas's_move_Å": 4.3, "film's_largest_move_Å": 0.1, "smallest_ring_found_that_the_gas_passes_through": "Si₉C₂O₇", "top_above_the_minima_on_its_two_sides,_at_the_relaxations'_settings_eV": [0.18, 0.14]}}, "cell 4": {"search": "The potential tried 74 windows and relaxed 52 hops among 45 sites, in 20,353 force calls. The path repeats after 11.8 Å. DFT was run at 3 of its 5 tops, and at 3 of rival paths.", "highest_top": {"energy_above_the_free_gas_eV": {"r²SCAN+rVV10": 0.11, "rev-vdW-DF2": 0.16, "PBE0-D3(BJ)": 0.09, "r²SCAN": 0.2}, "r²SCAN+rVV10": {"it_is": "a converged saddle", "zero-point_energy_above_the_free_gas's_eV": 0.1, "gas's_wavenumbers_per_cm": [260, 370, 450, 520, 4430], "gas's_bonds_Å": [0.741], "nearest_contacts_Å": "H···O 2.25, H···O 2.37, H···O 2.42, H···O 2.70, H···O 2.79, H···O 2.81", "gas's_Bader_charge": -0.01, "from_its_centre_to_the_untouched_film's_nearest_atom_Å": 2.48, "film's_largest_move_Å": "O 0.14", "film's_strain_energy_eV": 0.04, "film's_bonds_changed": "none", "gas's_atoms_from_its_centre_Å": "H -0.12 -0.30 0.19; H 0.12 0.30 -0.19", "film's_atoms_within_4_Å_of_that_centre": "O 1.21 2.26 -0.27; O 0.88 -1.36 2.06; O -0.99 -2.30 -0.84; O -2.07 -0.02 -1.74; O 1.39 1.25 2.10; Si -1.36 -1.42 -2.13; O -0.54 2.06 -2.28; O -0.03 -1.15 -3.02; Si 1.76 -0.18 2.73; Si 2.16 2.24 1.04; Si -2.08 1.54 -2.23; Si 0.52 3.04 -1.51; Si -0.21 -3.66 -0.43; Si 0.67 -2.93 2.39; O -0.13 -3.66 1.19; H 3.75 0.87 -0.16; H -3.51 -0.97 1.34; O -2.93 2.42 -1.17"}}, "barrier_to_diffusion_eV": {"r²SCAN+rVV10": 0.23, "rev-vdW-DF2": 0.29, "PBE0-D3(BJ)": 0.23, "r²SCAN": 0.24}, "the_step_across_that_top_in_r²SCAN+rVV10": {"gas's_move_Å": 4.5, "film's_largest_move_Å": 0.1, "smallest_ring_found_that_the_gas_passes_through": "Si₇O₇", "top_above_the_minima_on_its_two_sides,_at_the_relaxations'_settings_eV": [0.18, 0.22]}}, "cell 5": {"search": "The potential tried 74 windows and relaxed 52 hops among 47 sites, in 31,090 force calls. The path repeats after 12.0 Å. DFT was run at 1 of its 5 tops, and at 2 of rival paths.", "highest_top": {"energy_above_the_free_gas_eV": {"r²SCAN+rVV10": 0.46, "rev-vdW-DF2": 0.44, "PBE0-D3(BJ)": 0.42, "r²SCAN": 0.55}, "r²SCAN+rVV10": {"it_is": "a converged saddle", "zero-point_energy_above_the_free_gas's_eV": 0.11, "gas's_wavenumbers_per_cm": [320, 420, 460, 560, 4410], "gas's_bonds_Å": [0.742], "nearest_contacts_Å": "H···H 1.94, H···H 2.05, H···H 2.10, H···H 2.22, H···O 2.57, H···C 2.66", "gas's_Bader_charge": 0.0, "from_its_centre_to_the_untouched_film's_nearest_atom_Å": 1.06, "film's_largest_move_Å": "H 1.47", "film's_strain_energy_eV": 0.31, "film's_bonds_changed": "none", "gas's_atoms_from_its_centre_Å": "H 0.32 -0.11 -0.16; H -0.32 0.11 0.16", "film's_atoms_within_4_Å_of_that_centre": "H 1.48 0.98 0.95; H -0.81 -0.26 -1.93; H -0.48 -2.13 0.29; H -0.35 0.84 2.08; C -0.94 0.66 -2.50; O 1.88 1.10 -1.81; C -1.21 0.46 2.64; C -1.29 -2.47 0.94; C 2.51 1.36 0.98; Si 0.56 1.74 -2.53; Si -1.40 -1.39 2.50; H -2.08 1.02 2.27; O -2.84 1.59 -0.44; Si 3.06 1.60 -0.78; Si -2.58 1.34 -2.05; O 0.29 3.16 -1.77; H 2.44 2.35 1.46; H -1.09 0.35 -3.55; H -0.91 -3.39 1.41; O -3.06 -1.90 -1.18; O -0.05 -1.90 3.29"}}, "barrier_to_diffusion_eV": {"r²SCAN+rVV10": 0.57, "rev-vdW-DF2": 0.56, "PBE0-D3(BJ)": 0.56, "r²SCAN": 0.58}, "the_step_across_that_top_in_r²SCAN+rVV10": {"gas's_move_Å": 7.1, "film's_largest_move_Å": 0.1, "smallest_ring_found_that_the_gas_passes_through": "Si₉C₃O₆", "top_above_the_minima_on_its_two_sides,_at_the_relaxations'_settings_eV": [0.56, 0.58]}}}, "run_times": ["r²SCAN+rVV10 relaxation and vibrations of the free gas, in VASP (2 atoms): 198 s on 16 vCPUs (AMD EPYC).", "single points in r²SCAN+rVV10, then rev-vdW-DF2, then r²SCAN, then PBE0-D3(BJ), in VASP, 16 runs (2 to 130 atoms): 162 to 2,617 s each on 16 vCPUs (AMD EPYC, Intel Xeon).", "r²SCAN+rVV10 relaxation of the film alone, in VASP, 7 runs (128 atoms): 177 to 544 s each on 16 vCPUs (AMD EPYC, Intel Xeon).", "the search for sites and paths with the learned potential PET-MAD-S 1.6, 5 runs (130 atoms): 3,836 to 6,423 s each on 16 vCPUs (AMD EPYC).", "r²SCAN+rVV10 relaxation of the gas at a site, in VASP, 20 runs (130 atoms): 180 to 631 s each on 16 vCPUs (AMD EPYC, Intel Xeon).", "r²SCAN+rVV10 search for the saddle at a top, in VASP, 18 runs (130 atoms): 309 to 972 s each on 16 vCPUs (AMD EPYC, Intel Xeon).", "r²SCAN+rVV10 relaxations from both sides of the highest top, in VASP, 5 runs (130 atoms): 753 to 1,721 s each on 16 vCPUs (AMD EPYC, Intel Xeon).", "single points in r²SCAN+rVV10, in VASP, 10 runs (128 atoms): 247 to 447 s each on 16 vCPUs (AMD EPYC, Intel Xeon).", "r²SCAN+rVV10 vibrations of the gas in the held film, in VASP, 10 runs (130 atoms): 464 to 791 s each on 16 vCPUs (AMD EPYC, Intel Xeon)."]}